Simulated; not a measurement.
{"formula": "Y3Co7Al2", "space_group": "R-3m", "property": "electric field gradients and quadrupole couplings", "method": {"name": "r²SCAN", "program": "dft", "known_error": "In our tests on 74 crystals, none a known magnet or with a U, 83 quadrupole couplings lay typically 10% from the measured ones, but small ones can be far off, and in four salts with nearly degenerate d orbitals Fe's Mössbauer splittings were mostly 1.6 to 3 times too large."}, "notes": ["The gradients are for atoms at rest. Vzz is the tensor's principal value of largest size. A coupling is the size of eQVzz/h, for the isotope's tabulated quadrupole moment Q (Stone, IAEA, INDC(NDS)-0833, 2021). A site's number counts its element's sites in the structure's order.", "The gradients are those of the magnetic state, whose order, uneven filling of the orbitals or slight distortion can give a site a gradient or an asymmetry that the structure's symmetry forbids. Where it makes a site's atoms differ, the largest is given. An NQR line leaves out the hyperfine field of that order, which would split it.", "The remaining notes are on the crystal's structure and ground state.", "r²SCAN puts the magnetic metals Cr, Fe and Co too low in energy beside many of their compounds, so one that has been made can seem unstable, most of all where that element is among its competing phases.", "r²SCAN can give a metal moments that are too large, or that the real one lacks, and can choose the wrong order."], "values": {"sites": {"Y1": {"Vzz_1e21_V_per_m2": 3.44, "asymmetry": 0.0}, "Y2": {"Vzz_1e21_V_per_m2": 1.04, "asymmetry": 0.0}, "Co1": {"Vzz_1e21_V_per_m2": -0.18, "asymmetry": 0.0, "isotope": "59Co", "quadrupole_coupling_size_MHz": 1.81, "highest_NQR_line_MHz": 0.388}, "Co2": {"Vzz_1e21_V_per_m2": -4.18, "asymmetry": 0.22, "isotope": "59Co", "quadrupole_coupling_size_MHz": 42.5, "highest_NQR_line_MHz": 9.06}, "Al": {"Vzz_1e21_V_per_m2": -2.37, "asymmetry": 0.0, "Vzz_axis": "along c", "isotope": "27Al", "quadrupole_coupling_size_MHz": 8.4, "highest_NQR_line_MHz": 2.52}}}, "structure": {"cell": {"a": 5.171, "c": 23.564}, "sites": [["Y", "3a", 0, 0, 0], ["Y", "6c", 0, 0, 0.1404], ["Co", "3b", 0, 0, 0.5], ["Co", "18h", 0.1641, 0.8359, 0.4167], ["Al", "6c", 0, 0, 0.3314]], "relaxed_in": "r²SCAN", "starting_structure": "a calculated one from the Alexandria database"}, "ground_state": {"method": "r²SCAN", "program": "dft", "energy_above_hull_meV_per_atom": 37, "magnetic_order": "antiferromagnetic"}, "notes_on_the_results": {"notes": ["By Löwdin's projections, Al's p orbital along the axis of Vzz holds 0.95 electrons, and the two across it 0.81 each on average. These counts move charge from anions to cations, so they compare only between sites with like neighbours, and to about 0.03 electron. In our tests an imbalance of under 0.2 electron followed the gradient poorly.", "At Y1, Y2, Co1 and Co2, a coarser mesh of k-points may change the gradient by up to a quarter, or by 0.04 × 10²¹ V/m² where it is small."]}, "run_times": {"this_property": ["r²SCAN single point with electric field gradients, 2 runs (24 atoms, spin-polarised): 59 s (338 k-points) and 83 s (675 k-points) on 16 vCPUs (AMD EPYC).", "r²SCAN single point (24 atoms, 392 k-points, spin-polarised): 75 s on 16 vCPUs (AMD EPYC).", "Together these used 58 vCPU-minutes."]}}